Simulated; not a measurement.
{"formula": "Na2FeTcF8", "space_group": "Cmmm", "property": "Bader charges", "method": {"name": "r²SCAN+U (U = 2.5 eV on Fe), with Bader's analysis of the density", "program": "our DFT code", "known_error": "In our tests on over 100 crystals, our DFT code's and VASP's mean charges of an element differed by 0.01 e in the median, and by about 0.3 e at most, in perchlorates, where our DFT code's match a calculation with all the electrons."}, "notes": ["Sites are numbered by element in the order of the structure's list, and are given only where an element's atoms differ by 0.05 e or more.", "A Bader charge is not an oxidation state: in a salt it's usually smaller, and in an alloy it also counts how the atoms share the space.", "Our own script averages the atoms' charges, and gives any maximum of the density on a bond between two like atoms of a non-metal or metalloid to those atoms.", "The remaining notes are on the crystal's structure and ground state.", "r²SCAN+U can choose the wrong magnetic order, or give one to a crystal that really has none."], "caution": "The crystal's structure or ground state is in some doubt; see the notes after the results.", "values": {"mean_charges_e": {"Na": 0.91, "Fe": 1.58, "Tc": 2.42, "F": -0.73}, "charges_of_unlike_sites_e": {"F1": -0.81, "F2": -0.7, "F3": -0.7}, "mean_basin_volumes_Å3": {"Na": 8.0, "Fe": 11.4, "Tc": 10.6, "F": 15.7}}, "structure": {"cell": {"a": 6.83, "b": 7.163, "c": 6.672}, "sites": [["Na", "4k", 0, 0, 0.2412], ["Fe", "2b", 0.5, 0, 0], ["Tc", "2c", 0.5, 0, 0.5], ["F", "4g", 0.2235, 0, 0], ["F", "4h", 0.2171, 0, 0.5], ["F", "8n", 0, 0.3209, 0.2794]], "relaxed_in": "r²SCAN+U (U = 2.5 eV on Fe)", "starting_structure": "a calculated one from the Alexandria database"}, "ground_state": {"method": "r²SCAN+U", "program": "our DFT code", "energy_above_hull_meV_per_atom": 38, "magnetic_order": "ferrimagnetic", "kind_of_order_is_decided_in_this_method": false}, "notes_on_the_results": {"notes": ["The remaining notes are on the crystal's structure and ground state.", "The magnetic order is undecided, since the lowest states are too close to rank with confidence.", "The crystal has moments on Tc, which has no U, and in our tests on such compounds the gap in r²SCAN+U was typically a third of HSE06's."]}, "run_times": {"this_property": ["Our DFT code, r²SCAN+U single point with Bader charges (12 atoms, 256 k-points, spin-polarised): 1.7 min on 4 vCPUs (Intel Xeon)."]}}